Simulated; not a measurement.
{"formula": "CsYCdSe3", "space_group": "Cmcm", "property": "the gap in a hybrid made for molecules, with unscreened exchange at long range", "method": {"name": "a long-range corrected hybrid, starting from the crystal as relaxed in r²SCAN+rVV10", "program": "dft", "settings": {"hybrid": "CAM-B3LYP"}, "run_in": "CAM-B3LYP", "as_run": ["The DFT code calculated the crystal as relaxed in r²SCAN+rVV10, with no atom moved, in CAM-B3LYP, which has 19% exact exchange at short range and 65% at long range, with parameters fitted to molecules."], "in_general": "CAM-B3LYP (Yanai et al., 2004) and LC-ωPBE (Vydrov and Scuseria, 2006) lack a crystal's screening. Spin–orbit coupling and zero-point motion are left out. Allowing for those, in our tests CAM-B3LYP's gaps were 1 to 3 eV too wide in semiconductors and main-group oxides, and LC-ωPBE's 4 to 5, reaching 5 and 7 with partly filled d shells. CAM-B3LYP was within about 1 eV in alkali halides and alkaline-earth fluorides. The DFT code gives the levels and the moments. Our own scripts find the band edges, taking levels between the k-mesh's points from a like hybrid of shorter range."}, "notes": ["The DFT code calculated the crystal as relaxed in r²SCAN+rVV10, with no atom moved, in CAM-B3LYP, which has 19% exact exchange at short range and 65% at long range, with parameters fitted to molecules."], "structure": {"cell": {"a": 4.247, "b": 15.82, "c": 11.094}, "sites": [["Cs", "4c", 0, 0.2571, 0.25], ["Y", "4a", 0, 0, 0], ["Cd", "4c", 0, 0.5431, 0.25], ["Se", "4c", 0, 0.9407, 0.25], ["Se", "8f", 0, 0.379, 0.5444]], "relaxed_in": "r²SCAN+rVV10", "starting_structure": "a measured one from the Crystallography Open Database"}, "values": {"band_gap_by_CAM-B3LYP_in_eV": 5.73}, "notes_on_the_results": {"notes": ["Band gap (CAM-B3LYP): 5.73 eV, direct, at Γ. r²SCAN+rVV10's own gap is 2.66 eV, from Γ to the zone-boundary point k = (0, 1, 0), and its least direct gap is 2.68 eV. Here k is in the reciprocal axes of the conventional cell."]}, "run_times": {"this_calculation": ["CAM-B3LYP single point (12 atoms, 24 k-points): 57 s on 16 vCPUs (AMD EPYC).", "The DFT code, double-range-separated hybrid single point with band energies (12 atoms, 24 k-points, bands at 3 k-points): 67 s on 16 vCPUs (AMD EPYC).", "Together these used 33 vCPU-minutes."]}}